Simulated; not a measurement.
{"formula": "MgAu2Zn4", "space_group": "R-3m", "property": "Bader charges", "method": {"name": "r²SCAN, with Bader's analysis of the density", "program": "our DFT code", "known_error": "In our tests on over 100 crystals, our DFT code's and VASP's mean charges of an element differed by 0.01 e in the median, and by about 0.3 e at most, in perchlorates, where our DFT code's match a calculation with all the electrons."}, "notes": ["Sites are numbered by element in the order of the structure's list, and are given only where an element's atoms differ by 0.05 e or more.", "A Bader charge is not an oxidation state: in a salt it's usually smaller, and in an alloy it also counts how the atoms share the space.", "Our own script averages the atoms' charges, and gives any maximum of the density on a bond between two like atoms of a non-metal or metalloid to those atoms.", "Electrons between the atoms, as in an electride, count as an atom's unless the density has a maximum there.", "The values leave out spin–orbit coupling."], "structure": {"cell": {"a": 4.414, "c": 20.626}, "sites": [["Mg", "3a", 0, 0, 0], ["Au", "6c", 0, 0, 0.2572], ["Zn", "6c", 0, 0, 0.1324], ["Zn", "6c", 0, 0, 0.3977]], "relaxed_in": "r²SCAN", "starting_structure": "a calculated one from the Alexandria database"}, "values": {"mean_charges_e": {"Mg": 1.63, "Au": -1.33, "Zn": 0.26}, "charges_of_unlike_sites_e": {"Zn1": 0.31, "Zn2": 0.21}, "mean_basin_volumes_Å3": {"Mg": 5.7, "Au": 24.9, "Zn": 15.1}}, "ground_state": {"method": "r²SCAN", "program": "our DFT code", "energy_above_hull_meV_per_atom": 29, "magnetic_order": "none"}, "run_times": {"this_property": ["Our DFT code, r²SCAN single point with Bader charges (7 atoms, 864 k-points): 20 s on 4 vCPUs (AMD EPYC)."]}}